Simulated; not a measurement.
{"material": "amorphous Sn₄₀Ga₃₃Zn₂₇ oxide", "family": "amorphous oxide semiconductors", "design": {"base": "Sn", "second": "Zn", "second_percent": 27, "third": "Ga", "third_percent": 33, "fourth": null, "fourth_percent": 0}, "nominal_atomic_percent": {"Ga": 12.87, "O": 61.01, "Sn": 15.59, "Zn": 10.53}, "method": "One cell of this glass, which learned potentials quenched from the melt and DFT then relaxed. One cell's values scatter about the glass's. Springs kept the hot anions from pairing. So fast a quench leaves more disorder than a real glass has, and the composition may really crystallise or unmix. VASP then calculated the cells in r²SCAN+rVV10 at one k-point, without spin. A cell counts as relaxed if no force is over 0.15 eV/Å. A learned potential proposes how the ions follow a strain or a field, and directions in which it slides are pinned. That can leave one cell's modulus a fifth too high. The moduli are Voigt's averages, an upper bound. Neighbours are counted within 1.32 times the cation's usual distance to its three nearest anions, and their means are over the cations. The mean bond length averages each kind of bond's median. The formation energy is from the elements' crystals and molecules, whose runs had their own cutoff and k-meshes, with no correction. The electrons' responses are plain r²SCAN's. The spectrum is of independent electrons on a finer mesh, with the empty bands raised by HSE06's shift. Tauc's line is fitted where α is 30,000 to 200,000 per cm, and no gap is given where it ends well below the cells' lowest transitions. The index is at 633 nm, from ε∞ in a finite field, with that spectrum's dispersion.", "check_against_measurements": {"summary": "Against measurements on dense films and bulk glasses of oxides and oxynitrides, this method's mean error, and its root-mean-square error in a change, were: density 1% low and 5% (45 cases); Young's modulus 18% low and 21% (29 cases); index 1% high and 3% (34 cases); dielectric constant κ 3% low and 37% (76 cases); Tauc gap 13% low and 23% (31 cases, and 1 with no value). Over amorphous materials of all sorts, they were 1% high and 2% for 50 bond lengths, and 1% high and 13% for 53 coordination numbers. No formation energy or thermal conductivity was compared.", "properties": {"density": {"bar": "met", "least_change_taken_as_resolved": "12%"}, "Young's modulus": {"bar": "missed, with an error in a change of 21% (23% among films), against a bar of 11% and 64% for predicting no change", "least_change_taken_as_resolved": "26%"}, "refractive index": {"bar": "missed, with an error in a change of 4.1% among films, against a bar of 3.5% and 19% for predicting no change", "least_change_taken_as_resolved": "7%"}, "dielectric constant κ": {"bar": "missed, with an error in a change of 37% (45% among films), against a bar of 15% and 90% for predicting no change", "least_change_taken_as_resolved": "57%"}, "mean bond length": {"bar": "missed, with an error in a change of 2.7% among films, against a bar of 2% and 22% for predicting no change", "least_change_taken_as_resolved": "4%"}, "mean coordination number": {"bar": "missed, with an error in a change of 13% (15% among films), against a bar of 10% and 69% for predicting no change", "least_change_taken_as_resolved": "17%"}}}, "atoms_in_the_cell": {"Ga": 12, "O": 59, "Sn": 15, "Zn": 11}, "density_g_per_cm3": 5.943, "youngs_modulus_gpa": 126.516, "mean_coordination": 5.132, "mean_bond_length_angstrom": 2.016, "formation_energy_ev_per_atom": -1.798, "bulk_modulus_gpa": 110.074, "shear_modulus_gpa": 48.346, "failures": [], "structure_from_the_learned_potential": {"cubic_cell_side_angstrom": 10.641, "positions_angstrom": {"Ga": [[2.842, 4.812, 1.549], [6.075, 7.158, 2.954], [6.292, 1.212, 10.602], [1.599, 7.382, 6.652], [2.047, 6.869, 9.921], [3.1, 4.671, 7.633], [4.415, 0.395, 7.953], [1.351, 1.995, 6.827], [0.376, 10.27, 1.626], [5.838, 2.818, 8.087], [8.614, 5.506, 2.764], [4.02, 8.06, 7.985]], "O": [[0.75, 1.252, 2.344], [5.761, 7.644, 7.429], [7.228, 7.523, 4.522], [0.862, 8.672, 2.348], [5.578, 5.415, 5.673], [4.406, 4.199, 0.715], [9.84, 2.43, 10.604], [0.21, 6.236, 6.522], [7.702, 4.429, 6.607], [0.659, 10.508, 10.41], [3.903, 4.585, 3.187], [7.62, 2.756, 8.737], [5.082, 1.61, 9.268], [1.56, 3.664, 0.727], [2.595, 4.413, 5.823], [3.546, 9.09, 1.641], [7.847, 0.345, 10.125], [2.723, 10.396, 3.705], [2.112, 6.463, 1.186], [5.294, 6.913, 1.298], [4.958, 4.46, 8.108], [0.113, 3.365, 6.163], [1.916, 5.302, 8.955], [6.838, 8.747, 2.304], [1.167, 3.596, 3.393], [5.439, 1.613, 6.74], [9.453, 9.848, 8.097], [4.413, 7.499, 3.977], [8.372, 0.128, 4.25], [8.3, 6.988, 7.533], [2.671, 1.77, 5.41], [9.24, 9.866, 1.705], [1.953, 8.523, 5.281], [6.448, 2.68, 3.991], [2.27, 3.015, 8.151], [2.501, 0.508, 7.687], [0.181, 7.168, 10.051], [1.946, 6.313, 4.036], [6.733, 8.427, 9.917], [8.385, 1.638, 6.273], [3.972, 7.082, 9.684], [6.784, 2.786, 0.873], [4.061, 9.63, 9.267], [6.757, 5.209, 2.927], [7.252, 9.897, 6.513], [5.467, 10.35, 4.365], [9.128, 7.179, 2.326], [9.686, 8.619, 5.069], [1.987, 8.199, 8.297], [9.397, 5.25, 4.425], [0.549, 0.431, 5.95], [7.033, 5.329, 9.613], [9.223, 4.431, 1.418], [9.738, 4.487, 8.907], [5.572, 10.541, 0.93], [4.227, 9.564, 6.659], [10.541, 1.97, 8.244], [3.317, 6.576, 6.832], [4.046, 1.911, 2.49]], "Sn": [[5.422, 3.444, 2.343], [9.671, 0.63, 9.506], [8.225, 3.839, 10.397], [9.094, 3.189, 7.28], [8.515, 8.903, 3.398], [4.954, 8.647, 0.267], [0.72, 4.858, 4.94], [9.305, 10.352, 6.098], [6.55, 5.828, 7.561], [2.576, 8.23, 3.206], [2.3, 1.86, 3.45], [2.542, 10.354, 5.725], [3.794, 5.75, 4.872], [6.706, 0.984, 5.195], [0.887, 3.577, 9.515]], "Zn": [[5.889, 8.732, 5.536], [6.929, 4.353, 4.816], [0.104, 7.178, 1.315], [5.298, 5.659, 10.473], [4.649, 10.577, 2.649], [10.632, 3.011, 1.807], [2.009, 9.958, 9.179], [7.458, 8.834, 8.171], [9.846, 6.509, 8.57], [8.959, 6.89, 5.646], [7.75, 9.308, 0.621]]}}, "structure_relaxed_by_dft": {"cubic_cell_side_angstrom": 10.615, "positions_angstrom": {"Ga": [[2.818, 4.783, 1.574], [6.051, 7.127, 2.954], [6.28, 1.207, 10.568], [1.573, 7.376, 6.64], [2.028, 6.861, 9.902], [3.092, 4.667, 7.624], [4.407, 0.403, 7.932], [1.358, 1.993, 6.804], [0.37, 10.253, 1.636], [5.823, 2.822, 8.065], [8.588, 5.488, 2.758], [4.006, 8.046, 7.957]], "O": [[0.72, 1.257, 2.386], [5.746, 7.636, 7.4], [7.22, 7.491, 4.515], [0.832, 8.652, 2.372], [5.578, 5.41, 5.662], [4.385, 4.175, 0.714], [9.788, 2.399, 10.589], [0.199, 6.208, 6.51], [7.694, 4.431, 6.598], [0.676, 10.498, 10.397], [3.914, 4.579, 3.192], [7.6, 2.746, 8.715], [5.05, 1.624, 9.252], [1.556, 3.626, 0.723], [2.585, 4.398, 5.811], [3.514, 9.055, 1.625], [7.799, 0.308, 10.018], [2.72, 10.373, 3.681], [2.083, 6.441, 1.195], [5.257, 6.877, 1.299], [4.947, 4.471, 8.106], [0.122, 3.356, 6.144], [1.884, 5.295, 8.933], [6.812, 8.719, 2.301], [1.204, 3.62, 3.363], [5.427, 1.616, 6.714], [9.464, 9.809, 8.06], [4.404, 7.495, 3.985], [8.351, 0.13, 4.223], [8.281, 6.983, 7.523], [2.689, 1.777, 5.391], [9.195, 9.869, 1.683], [1.94, 8.509, 5.263], [6.439, 2.667, 3.98], [2.287, 2.999, 8.142], [2.491, 0.505, 7.663], [0.165, 7.192, 10.029], [1.945, 6.301, 4.022], [6.708, 8.376, 9.886], [8.378, 1.642, 6.245], [3.955, 7.053, 9.654], [6.783, 2.772, 0.878], [4.06, 9.607, 9.241], [6.733, 5.18, 2.914], [7.239, 9.881, 6.496], [5.449, 10.321, 4.354], [9.101, 7.165, 2.328], [9.673, 8.594, 5.053], [1.976, 8.191, 8.279], [9.373, 5.215, 4.413], [0.554, 0.437, 5.896], [7.023, 5.314, 9.595], [9.22, 4.438, 1.402], [9.72, 4.474, 8.895], [5.566, 10.499, 0.925], [4.217, 9.54, 6.629], [10.519, 1.955, 8.225], [3.3, 6.562, 6.814], [4.045, 1.905, 2.469]], "Sn": [[5.418, 3.436, 2.336], [9.651, 0.607, 9.486], [8.209, 3.828, 10.372], [9.077, 3.183, 7.263], [8.496, 8.882, 3.383], [4.936, 8.609, 0.266], [0.721, 4.85, 4.925], [9.291, 10.329, 6.07], [6.54, 5.828, 7.55], [2.56, 8.204, 3.199], [2.305, 1.864, 3.435], [2.544, 10.334, 5.699], [3.793, 5.738, 4.873], [6.692, 0.98, 5.176], [0.891, 3.555, 9.49]], "Zn": [[5.863, 8.696, 5.524], [6.927, 4.334, 4.813], [0.1, 7.144, 1.321], [5.274, 5.627, 10.432], [4.64, 10.543, 2.638], [10.588, 2.999, 1.809], [2.013, 9.942, 9.171], [7.453, 8.833, 8.159], [9.823, 6.498, 8.555], [8.931, 6.869, 5.636], [7.714, 9.278, 0.614]]}}, "run_times": ["melt and quench on the learned potential PET-MAD-S 1.6 (with VASP's single points, to correct its pressure), 6 runs (97 to 103 atoms): 2,089 to 5,056 s each on 16 vCPUs (AMD EPYC, Intel Xeon).", "r²SCAN+rVV10 relaxation in VASP, 6 runs (97 to 103 atoms): 766 to 4,211 s each on 16 vCPUs (AMD EPYC, Intel Xeon).", "r²SCAN response to a field in VASP, 4 runs (100 to 103 atoms): 2,736 to 3,469 s each on 16 vCPUs (AMD EPYC).", "r²SCAN+rVV10 force constants in VASP, 4 runs (100 to 103 atoms): 1,871 to 2,269 s each on 16 vCPUs (AMD EPYC).", "r²SCAN+rVV10 elastic constants in VASP, 6 runs (97 to 103 atoms): 2,765 to 3,563 s each on 16 vCPUs (AMD EPYC).", "HSE06 levels in VASP, 4 runs (100 to 103 atoms): 347 to 582 s each on 16 vCPUs (AMD EPYC).", "r²SCAN optical spectrum in VASP, 4 runs (100 to 103 atoms): 1,507 to 2,872 s each on 16 vCPUs (AMD EPYC)."]}